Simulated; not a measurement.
{"formula": "Ra2MnPaO6", "space_group": "I4/mmm", "property": "magnetocrystalline anisotropy and orbital moments", "method": {"name": "r²SCAN with spin–orbit coupling, in the projected form, self-consistently", "program": "dft", "known_error": "Our tests hardly cover such a crystal, and so don't give its error. r²SCAN has no unique form for spins that can tilt. On 60 random magnets with small cells, in the DFT code but with older PAW data and coarser k-meshes, the spin–orbit part in its multicollinear form, which we trust less, differed from the projected form's by a median of 21%, and had the other sign for 6."}, "notes": ["These values belong to the calculated collinear order, which may well not be the real one, and another order would have others.", "None of the insulators with first-row d³ or high-spin d⁵ ions that we set against measurement had a measured anisotropy over 0.3 meV per magnetic atom. Where the calculated one was larger, PBE and r²SCAN have differed by as much as a factor of two or three.", "An element's sites are numbered as they come in the structure.", "The remaining notes are on the crystal's structure and ground state.", "Nearly all the compounds of Ra from which the hull is built are copies of like elements' compounds, so a missing competing phase is likelier than usual.", "Few compounds of Pa have been made, so a missing competing phase is likelier than usual.", "In our tests on oxides, the gap in r²SCAN with a U missed measured ones by 0.5 eV on average, and was about as often too wide as too narrow.", "r²SCAN+U can choose the wrong magnetic order, or give one to a crystal that really has none.", "With a U, an order of the d orbitals can distort a crystal far more than it really does."], "caution": "Some of these results are doubtful; see the notes after them.", "values": {"anisotropy_constant_MJ_per_m3": 1.63, "anisotropy_energy_meV_per_magnetic_atom": 1.6, "easy_axis": "c", "direction_is_clear_of_the_known_error": null}, "structure": {"cell": {"a": 5.898, "c": 8.987}, "sites": [["Ra", "4d", 0, 0.5, 0.25], ["Mn", "2a", 0, 0, 0], ["Pa", "2b", 0, 0, 0.5], ["O", "4e", 0, 0, 0.2661], ["O", "8h", 0.2343, 0.2343, 0]], "relaxed_in": "r²SCAN+U (U = 1.7 eV on Mn)", "starting_structure": "a guess, made by putting other elements into another crystal's structure, with its cell estimated from like compounds, by learned potentials and a fit to DFT's volumes"}, "ground_state": {"method": "r²SCAN+U", "program": "dft", "energy_above_hull_meV_per_atom": 0, "magnetic_order": "antiferromagnetic"}, "notes_on_the_results": {"notes": ["In the calculated order, spins are opposed in all of the Mn–Mn pairs at 5.90 Å and in half at 6.13 Å. The real crystal's pattern can be another.", "These values may be far off, even in sign, since it is an insulator whose Mn has 4 of one spin's d orbitals, and none of the other's, over 80% full.", "The anisotropy is from self-consistent runs with spin–orbit coupling, which is too strong in a 5f shell for second variation. In r²SCAN, without the coupling, the spin moments within atomic spheres are Mn ±3.30, O1 ±0.04 μB. This calculation leaves out the U, so its moments and gap differ from the ground state's. Without spin–orbit coupling, and on a rough k-mesh, the gap is about 1.5 eV. With the coupling, the narrowest in the self-consistent runs is 1.48 eV.", "The easiest direction comes out as c. Spins along [110] cost 1.59 meV per magnetic atom more, and along [1 −1 0], the hardest, 1.59. The barrier between the first two is K = 1.63 MJ/m³.", "None of our tests against measurement had a 5f shell with so small a moment, or none.", "The dipolar part is summed over the spin density of the run without spin–orbit coupling. It leaves out each atom's field on itself, taking an atom to be all the points that lie nearest to it. With touching spheres as the atoms, it would be +0.02 meV per magnetic atom, in place of +0.00.", "In its projected form, r²SCAN sees the spin density only along the direction that is being tested, so a tilt of the spins away from that direction has no exchange field.", "The finest k-mesh has 108 points, with a smearing of 0.05 eV. The directions are compared by their free energies at that smearing. The PAW data and the cutoff, of 594 eV, are the defaults of the DFT code.", "The anisotropy is for 0 K, and includes the dipolar energy. The anisotropy belongs to the distorted crystal, and can be quite different in space group Fm-3m, with which the relaxation began.", "The remaining notes are on the crystal's structure and ground state.", "The crystal's relaxation began in space group Fm-3m with 10 atoms in the primitive cell, and didn't keep that symmetry.", "In rougher runs, whose k-points may differ, another magnetic order lies only 1.0 meV per Mn above the one that is given, and has a gap in r²SCAN+U that is about 0.3 eV wider."]}, "run_times": {"this_property": ["r²SCAN single point (20 atoms, 32 k-points, spin-polarised): 9 s on 16 vCPUs (Intel Xeon).", "NumPy and SciPy, dipolar sum over the spin density: 9 s on 16 vCPUs (Intel Xeon).", "r²SCAN+SOC single point, 6 runs (20 atoms, non-collinear): from 23 s (32 k-points) to 52 s (108 k-points) on 16 vCPUs (Intel Xeon), summing to 3.6 min.", "Together these used 63 vCPU-minutes."]}}